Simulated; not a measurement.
{"formula": "C12H30N4O4", "space_group": "P-1", "property": "Bader charges", "method": {"name": "r²SCAN+rVV10, with Bader's analysis of the density", "program": "our DFT code", "known_error": "In our tests on over 100 crystals, our DFT code's and VASP's mean charges of an element differed by 0.01 e in the median, and by about 0.3 e at most, in perchlorates, where our DFT code's match a calculation with all the electrons."}, "notes": ["Sites are numbered by element in the order of the structure's list, and are given only where an element's atoms differ by 0.05 e or more.", "A Bader charge is not an oxidation state: in a salt it's usually smaller, and in an alloy it also counts how the atoms share the space.", "Our own script averages the atoms' charges, and gives any maximum of the density on a bond between two like atoms of a non-metal or metalloid to those atoms.", "The remaining notes are on the crystal's structure and ground state.", "In a crystal of molecules, the gap in r²SCAN+rVV10 was typically 35 to 45% narrower than by G₀W₀ in our tests."], "structure": {"cell": {"a": 5.107, "b": 7.256, "c": 10.709, "alpha": 97.44, "beta": 95.41, "gamma": 103.64}, "sites": [["C", "2i", 0.0092, 0.2496, 0.0959], ["C", "2i", 0.0885, 0.4487, 0.7919], ["C", "2i", 0.1077, 0.9467, 0.9848], ["C", "2i", 0.2058, 0.6425, 0.8758], ["C", "2i", 0.3057, 0.3455, 0.7613], ["C", "2i", 0.4258, 0.212, 0.4129], ["H", "2i", 0.0173, 0.5305, 0.2971], ["H", "2i", 0.0633, 0.6426, 0.1617], ["H", "2i", 0.1156, 0.2323, 0.1857], ["H", "2i", 0.1633, 0.3363, 0.0479], ["H", "2i", 0.184, 0.2046, 0.5895], ["H", "2i", 0.2207, 0.9319, 0.0738], ["H", "2i", 0.1553, 0.7363, 0.5772], ["H", "2i", 0.1807, 0.9572, 0.3289], ["H", "2i", 0.2575, 0.0335, 0.9348], ["H", "2i", 0.3109, 0.6222, 0.9653], ["H", "2i", 0.2843, 0.5484, 0.509], ["H", "2i", 0.3615, 0.7309, 0.8297], ["H", "2i", 0.3989, 0.3079, 0.8476], ["H", "2i", 0.4672, 0.4385, 0.7209], ["H", "2i", 0.4698, 0.0296, 0.6675], ["O", "2i", 0.1968, 0.1692, 0.6751], ["O", "2i", 0.2317, 0.2819, 0.4446], ["N", "2i", 0.3159, 0.687, 0.5519], ["N", "2i", 0.3769, 0.0364, 0.3444]], "relaxed_in": "r²SCAN+rVV10", "starting_structure": "a measured one from the Crystallography Open Database"}, "values": {"mean_charges_e": {"C": 0.44, "H": 0.17, "O": -1.24, "N": -1.34}, "charges_of_unlike_sites_e": {"C1": 0.03, "C2": 0.02, "C3": 0.03, "C4": 0.03, "C5": 0.49, "C6": 2.02, "H1": 0.01, "H2": -0.01, "H3": 0.01, "H4": -0.02, "H5": 0.62, "H6": -0.01, "H7": 0.49, "H8": 0.49, "H9": -0.01, "H10": -0.03, "H11": 0.49, "H12": 0.0, "H13": 0.01, "H14": 0.02, "H15": 0.49, "O1": -1.19, "O2": -1.3}, "mean_basin_volumes_Å3": {"C": 7.3, "H": 5.3, "O": 16.0, "N": 16.7}}, "ground_state": {"method": "r²SCAN+rVV10", "program": "our DFT code", "energy_above_hull_meV_per_atom": 61, "magnetic_order": "none"}, "notes_on_the_results": {"notes": ["The remaining notes are on the crystal's structure and ground state.", "Its volume ends 8% smaller than in the measured structure from which it began. The calculation leaves out thermal and zero-point expansion."]}, "run_times": {"this_property": ["Our DFT code, r²SCAN+rVV10 single point with Bader charges (50 atoms, 120 k-points): 35 s on 16 vCPUs (Intel Xeon)."]}}